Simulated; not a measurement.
{"formula": "Fr2TlInCl6", "space_group": "Fm-3m", "property": "spin–orbit splittings at the band edges", "method": {"name": "r²SCAN with spin–orbit coupling", "program": "dft", "known_error": "In our tests on 11 semiconductors with no atom heavier than tellurium, r²SCAN's split-off energies were typically 5% under the measured ones (in Carrier and Wei, arXiv:cond-mat/0403409), while its gaps are usually too narrow, and its spin splittings have had only one test against measurement (Sakano et al., arXiv:1205.3005)."}, "notes": ["The bands, and so the gap, were made self-consistent with spin–orbit coupling, with no atom moved.", "The crystal has an inversion, which with time reversal keeps every level twofold, so no band's spins are split.", "The remaining notes are on the crystal's structure and ground state.", "Nearly all the compounds of Fr from which the hull is built are copies of like elements' compounds, so a missing competing phase is likelier than usual.", "Without spin–orbit coupling, the gap in r²SCAN+rVV10 of a halide of Tl or Pb is typically about 10% too narrow."], "structure": {"cell": {"a": 11.016}, "sites": [["Fr", "8c", 0.25, 0.25, 0.25], ["Tl", "4a", 0, 0, 0], ["In", "4b", 0.5, 0.5, 0.5], ["Cl", "24e", 0.2714, 0, 0]], "relaxed_in": "r²SCAN+rVV10", "starting_structure": "a guess, made by putting other elements into another crystal's structure, with its cell estimated from like compounds, by learned potentials and a fit to DFT's volumes"}, "values": {"r²SCAN_gap_without_the_coupling_eV": 2.83, "r²SCAN_gap_with_the_coupling_eV": 2.75, "valence_top_at": "X", "conduction_bottom_at": "L", "valence_spin_splitting_meV": 0, "valence_spin_splitting_coefficient_α_eV_Å": 0, "conduction_spin_splitting_meV": 0, "conduction_spin_splitting_coefficient_α_eV_Å": 0}, "ground_state": {"method": "r²SCAN+rVV10", "program": "dft", "energy_above_hull_meV_per_atom": 1, "magnetic_order": "none"}, "notes_on_the_results": {"notes": ["Without the coupling, neither edge is a threefold level that lies clear of the other bands, so no split-off energy is given."]}, "run_times": {"this_property": ["r²SCAN single point, 2 runs (10 atoms): 10 s (3×3×3 k-mesh) and 13 s (5×5×5 k-mesh) on 4 vCPUs (Intel Xeon).", "r²SCAN single point with band energies, 3 runs (10 atoms, 3×3×3 k-mesh): from 8 s (bands at 22 k-points) to 9 s (bands at 15 k-points) on 4 vCPUs (Intel Xeon), summing to 26 s.", "r²SCAN+SOC single point with band energies (10 atoms, 3×3×3 k-mesh, with a search for the band edges over many further k-points): 35 s on 16 vCPUs (AMD EPYC).", "Together these used 13 vCPU-minutes."]}}